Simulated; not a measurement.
{"formula": "MnTe2", "space_group": "P-3m1", "property": "relaxed structure and formation energy", "method": {"name": "r²SCAN+rVV10", "program": "dft", "known_error": "On layered crystals in our tests, it missed measured formation enthalpies by 0.08 eV per atom and volumes by 1.9% on average. Its competing phases and elements may have used any of our builds. Put on one zero, their energies agreed within 0.13 meV per atom in nine of ten, but about one magnetic run in fifty ended in another state."}, "notes": ["A learned potential took the relaxation's first steps, and DFT finished it. No distortion of lower symmetry was looked for, except any that an order of spins or orbitals brings, so the crystal may be unstable against one.", "The values with spin–orbit coupling rest on a further run, with no atom moved and the spins started along c. All the others leave it out.", "The hull is built from a list of measured and predicted phases of these elements, in the same method. Most of those were relaxed by a learned potential and then loosely by DFT, which in a few left the potential's cell as it was.", "In our tests the cohesive energies of 22 transition metals missed by 0.4 eV per atom on average, and a compound carries its elements' errors in proportion.", "The states at the Fermi level are averaged over about 0.1 eV.", "The formation energy is relative to antiferromagnetic δ-Mn (lower in r²SCAN+rVV10 than its usual form) and trigonal Te.", "r²SCAN+rVV10 can give a metal moments that are too large, or that the real one lacks, and can choose the wrong order.", "r²SCAN's large moments on Mn made several metals' volumes over 5% too large in our tests."], "values": {"formation_energy_eV_per_atom": -0.41, "energy_above_hull_meV_per_atom": 0, "cohesive_energy_eV_per_atom": 3.23, "band_gap_eV": 0.0, "states_at_fermi_level_per_eV_per_atom": 0.41, "unenhanced_sommerfeld_coefficient_mJ_per_K2_per_mol_of_atoms": 0.97, "density_g_per_cm3": 6.52, "volume_Å3_per_atom": 26.32, "magnetic_order": "ferromagnetic", "kind_of_order_is_decided_in_this_method": true, "net_moment_μB_per_formula_unit": 3.14, "formation_energy_with_spin_orbit_eV_per_atom": -0.414, "band_gap_with_spin_orbit_eV": 0.0, "states_at_fermi_level_with_spin_orbit_per_eV_per_atom": 0.39, "dimensions_of_bonding": 2, "is_polar": false, "nearest_neighbours_Å": {"Mn–Te": 2.72}, "neighbours": {"Mn": "6 Te at 2.72 Å [MnTe₆ octahedron]", "Te": "3 Mn at 2.72 Å"}, "shortest_distances_of_other_pairs_Å": {"Mn–Mn": 3.92}, "lowest_mixture_of_other_formulas": [{"formula": "Mn5Te8", "space_group": "C2/m", "share_of_atoms": 0.867, "formation_energy_eV_per_atom": -0.448, "structure_is_by_analogy": true}, {"formula": "Te", "share_of_atoms": 0.133}], "energy_above_that_mixture_meV_per_atom": -22}, "measured": ["Measured on MnTe2 (Pa-3): density 6.15 g/cm³ (from lattice constant).", "Measured on MnTe2 (Pa-3): formation enthalpy -125 kJ/mol (at 298 K, from electromotive forces at 300–450 K).", "Measured on MnTe2 (Pa-3): formation enthalpy -30 kcal/mol (298 K).", "Measured on MnTe2 (Pa-3): volume 27.89 Å³/atom (diffraction)."], "structure": {"cell": {"a": 3.916, "c": 5.943}, "sites": [["Mn", "1a", 0, 0, 0], ["Te", "2d", "1/3", "2/3", 0.253]], "relaxed_in": "r²SCAN+rVV10", "before_relaxation": {"source": "a calculated one from the Alexandria database", "space_group": "P-3m1", "cell": {"a": 3.861, "c": 6.155}, "sites": [["Mn", "1a", 0, 0, 0], ["Te", "2d", "1/3", "2/3", 0.2491]]}}, "notes_on_the_results": {"notes": ["Through its 6 Te, Mn shares edges with 6 Mn.", "The strongest bonds, judged by their lengths, form layers, and the shortest contact between those is Te–Te at 3.71 Å.", "Another structure of this formula, a measured one (COD 1011352) in space group Pa-3, lies 6 meV per atom above the crystal."]}, "run_times": {"relaxation_and_ground_state": ["The learned potential PET-OMat, first guess at the structure, which DFT may not use (3 atoms): 9 s on 4 vCPUs (AMD EPYC).", "r²SCAN+rVV10 single point, 5 runs (spin-polarised): from 6 s (3 atoms, 144 k-points) to 7 s (6 atoms, 225 k-points, light settings) on 4 vCPUs (AMD EPYC), summing to 32 s.", "r²SCAN+rVV10 single point, 5 runs (spin-polarised, light settings): from 6 s (6 atoms, 288 k-points) to 12 s (12 atoms, 144 k-points) on 16 vCPUs (AMD EPYC), summing to 39 s.", "r²SCAN+rVV10 relaxation, 4 runs (spin-polarised): from 9 s (3 atoms, 600 k-points, 7 steps) to 16 s (3 atoms, 3,179 k-points, 5 steps) on 16 vCPUs (AMD EPYC), summing to 53 s.", "r²SCAN+rVV10 single point with band energies (3 atoms, 3,179 k-points, bands at 349 k-points, spin-polarised): 8 s on 16 vCPUs (AMD EPYC).", "r²SCAN+rVV10 single point with density of states (3 atoms, 2,250 k-points, spin-polarised): 12 s on 16 vCPUs (AMD EPYC).", "r²SCAN+rVV10+SOC single point with density of states (3 atoms, 2,250 k-points): 28 s on 16 vCPUs (AMD EPYC).", "Together these used 40 vCPU-minutes."]}}